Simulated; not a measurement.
{"material": "amorphous SiO₂/largely crystalline HfO₂ with an oxide layer of 75% Pm and 25% Lu", "family": "dipole layers between amorphous silica and largely crystalline hafnia", "design": {"dopant": "Pm", "codopant": "Lu", "share": 25}, "added_cations_1e14_per_cm2": {"Lu": 1.81, "Pm": 5.44}, "method": "Learned potentials made this structure. NEP89 quenched the two films, and PET-MAD relaxed them, and then, with every mass set to 25 u, melted the middle of the stack at 5000 K, held it at 3200 K for 4.5 ps, cooled it to 1400 K in 9 ps and then to 100 K, and relaxed it. r²SCAN in our DFT code at 500 eV (PAW, Γ point, dipole correction) then relaxed it for up to 12 steps, towards 0.12 eV/Å. Atoms tagged 0 stayed where the potentials put them, and those tagged 2 moved as one body. The undoped stacks' and crystalline oxides' values were calculated beforehand in our DFT code, with the same PAW files. A threshold shift is the vacuum step of a blank, which is the same stack with a layer of HfO₂, less this stack's. The learned potential is poor for open 4f shells, so it melted La in place of Pm, and only the DFT relaxation tells the two apart. There Pm is trivalent, with its 4f electrons held in the core, so their levels are left out of the gap.", "check_against_measurements": "This method missed its check: for six elements, differences between mean shifts were 0.32 V off, where 0.25 was allowed and predicting no change gives 0.44. That supports a large change's direction, and not its size. The other quantities are unchecked. No measured shift was compared for Lu. No measured shift was compared for Pm.", "limits": "There is no silicon channel, gate metal or fixed charge, and the layer was put at the interface by hand. The potentials have no explicit long-range electrostatics. PET-MAD's energies favour large dipoles more than r²SCAN's do, so it probably exaggerates differences between layers. The slab's free faces can set its gap. The melt's height is fixed by an assumed volume for each oxide, which the added thickness mostly repeats.", "note": "This is one small glass. Its step scatters from glass to glass by 0.6 to 1.2 V, depending on the layer, so only the mean of many is a prediction. A state's shares are as our DFT code divides it among the atoms, and another division would give other shares.", "caution": "Some of these results are doubtful; see the notes after them.", "zero_of_the_shifts": "The blank only adds HfO₂ to HfO₂, which should shift nothing, yet its vacuum step lies 0.26 ± 0.05 V from that of the stack with no layer, for an unknown cause. So the zero of these shifts is unsure by about that much, and those from the blank were mostly more negative than the measured ones.", "threshold_shift_of_all_cells_V": {"mean": -0.465, "standard_error": 0.071, "cells": 128, "mean_from_the_stack_with_no_layer": -0.201}, "r2SCAN": {"vacuum_step_hafnia_less_silica_eV": -1.05, "slab_gap_eV": 4.422, "highest_filled_state_shares": {"Si": 0.01, "O": 0.87, "Hf": 0.01, "Pm": 0.03, "Lu": 0.09}, "lowest_empty_state_shares": {"Si": 0.02, "O": 0.49, "Hf": 0.24, "Pm": 0.22, "Lu": 0.03}, "threshold_shift_V": -1.032, "largest_force_left_eV_per_angstrom": 0.604, "dopants": {"Lu": {"effective_coordination_number": 5.19, "oxygen_bond_angstrom": 2.193, "share_of_its_oxygens_on_Si": 0.27, "share_of_its_oxygens_on_Hf": 0.64}, "Pm": {"effective_coordination_number": 5.07, "oxygen_bond_angstrom": 2.348, "share_of_its_oxygens_on_Si": 0.42, "share_of_its_oxygens_on_Hf": 0.54}}, "Si_O_Si_bridges": 42, "oxygens_on_one_Si": 12, "O_O_bonds": 0}, "structure_from_the_learned_potentials": {"cell_angstrom": [10.5, 10.5, 29.0], "elements": "Si Si Si O O Si O Si O O O O O Si O Si O Si O O O Si O O Si O O O O O Si Si Si O Si Si O Si O O O O Si O Si O O O O O Si Si O O O Si Si O O O Si O O Si O O O O O O O O Hf O O O Hf O O O O O O O O O O O Hf Hf O O O O Hf O Hf Hf Hf Hf Hf O O O O Hf O Hf O Hf Hf O O O O Hf O O Hf O Hf Hf Hf O O Hf Hf O Hf Hf O O O O Hf O O O O O O O O O Pm Lu O Pm Lu O O Pm O Pm O O O O Pm O O O O Pm", "tags": "10000010011110101010001000001111110011000001101000111111111011110110100012221221221222211111122111212121121212221121112221122111221221211122122111111111111111111111", "positions_angstrom": [[7.443, 6.101, 11.461], [4.351, 6.326, 8.758], [2.448, 8.462, 7.909], [2.838, 4.144, 6.069], [7.627, 9.33, 5.211], [5.653, 1.527, 7.658], [5.195, 0.756, 9.006], [7.677, 0.293, 5.906], [6.146, 0.677, 6.339], [4.858, 3.091, 10.988], [0.59, 1.14, 11.241], [3.736, 6.342, 10.231], [8.306, 7.264, 12.251], [7.079, 5.138, 6.011], [10.34, 3.483, 10.19], [1.261, 4.443, 6.319], [2.367, 3.937, 10.244], [0.442, 7.311, 6.26], [3.615, 4.897, 12.402], [1.574, 8.473, 6.526], [0.241, 3.421, 5.518], [9.214, 2.897, 5.834], [0.347, 10.281, 14.747], [8.537, 1.519, 5.175], [8.112, 7.9, 5.841], [5.745, 7.101, 8.6], [7.882, 7.853, 7.462], [10.353, 6.924, 7.71], [8.323, 0.33, 15.297], [6.868, 2.499, 14.965], [0.181, 7.355, 9.274], [8.998, 8.652, 11.582], [8.271, 1.981, 15.614], [0.573, 5.959, 10.03], [7.291, 6.694, 8.451], [4.309, 4.074, 6.747], [4.814, 9.251, 10.643], [9.853, 2.101, 10.886], [3.362, 9.729, 8.257], [4.557, 2.524, 7.06], [8.149, 4.062, 5.45], [8.451, 0.153, 7.323], [8.473, 1.536, 8.192], [9.584, 8.21, 10.111], [4.079, 10.234, 9.648], [7.405, 5.312, 7.603], [1.446, 8.354, 9.184], [3.285, 7.091, 7.823], [7.002, 2.208, 8.262], [9.685, 7.836, 5.407], [4.247, 6.277, 11.739], [9.639, 9.95, 15.768], [7.848, 6.292, 9.898], [5.868, 6.483, 11.672], [8.908, 2.366, 12.137], [0.956, 9.282, 13.585], [2.099, 0.93, 11.761], [8.93, 1.335, 9.732], [10.282, 8.997, 12.505], [4.376, 4.826, 8.182], [3.406, 3.519, 11.443], [7.709, 4.699, 12.119], [2.627, 2.379, 12.385], [0.979, 4.444, 9.563], [0.984, 4.418, 7.938], [3.002, 0.631, 10.47], [3.79, 7.403, 12.764], [9.368, 2.627, 7.432], [0.95, 5.415, 15.304], [7.318, 6.586, 5.277], [1.026, 5.926, 5.681], [5.529, 4.662, 5.822], [1.943, 9.362, 19.534], [3.833, 6.425, 22.003], [6.32, 1.178, 23.762], [3.833, 9.924, 22.004], [9.195, 1.234, 18.663], [6.363, 6.425, 21.805], [1.116, 6.421, 21.826], [5.109, 4.756, 20.179], [6.319, 4.676, 23.759], [3.521, 1.171, 23.823], [5.496, 0.731, 12.96], [8.76, 8.172, 23.825], [1.075, 4.671, 23.782], [6.32, 8.181, 23.755], [9.09, 2.918, 22.01], [7.558, 1.537, 19.752], [6.468, 10.085, 19.626], [3.884, 1.139, 18.213], [3.468, 9.635, 18.137], [2.476, 4.62, 20.109], [1.036, 8.693, 17.884], [6.362, 9.932, 21.801], [2.372, 6.422, 23.406], [5.254, 6.812, 15.329], [3.696, 4.758, 18.559], [1.187, 6.281, 19.679], [10.207, 1.169, 22.305], [9.457, 8.403, 18.33], [7.613, 9.923, 23.39], [2.681, 7.646, 19.959], [1.117, 9.923, 21.824], [5.851, 10.099, 17.73], [7.443, 4.626, 19.118], [2.372, 2.92, 23.405], [10.306, 6.524, 17.992], [10.204, 4.669, 22.308], [0.004, 8.12, 20.122], [7.613, 6.422, 23.392], [2.372, 9.922, 23.406], [9.089, 9.92, 22.008], [8.202, 5.128, 15.566], [5.08, 1.171, 20.003], [6.364, 2.921, 21.802], [1.288, 2.858, 19.715], [9.644, 2.718, 15.146], [0.098, 2.73, 18.048], [7.612, 2.919, 23.391], [3.52, 8.172, 23.822], [4.951, 4.674, 22.286], [6.329, 3.069, 19.672], [6.372, 6.468, 19.6], [1.117, 2.916, 21.823], [3.835, 2.923, 22.006], [1.042, 7.183, 16.391], [4.746, 8.377, 16.776], [9.893, 10.472, 17.281], [4.95, 8.176, 22.284], [4.952, 1.174, 22.285], [2.983, 7.66, 16.253], [1.076, 8.173, 23.782], [8.759, 4.669, 23.823], [3.703, 4.429, 15.543], [10.206, 8.172, 22.308], [8.424, 9.831, 19.268], [2.696, 3.004, 18.118], [1.388, 7.915, 14.314], [1.076, 1.174, 23.782], [8.762, 1.168, 23.824], [2.336, 0.972, 19.53], [9.09, 6.421, 22.013], [3.519, 4.673, 23.82], [5.087, 6.324, 18.008], [6.687, 1.763, 11.354], [5.308, 0.98, 15.029], [5.587, 8.277, 20.103], [5.979, 4.786, 16.045], [3.262, 6.34, 14.571], [9.573, 8.338, 16.081], [5.184, 3.145, 18.031], [1.904, 3.105, 15.912], [10.439, 4.607, 20.089], [9.334, 4.565, 13.762], [2.107, 10.222, 12.857], [8.089, 2.279, 17.217], [10.38, 1.348, 20.226], [7.817, 9.732, 11.622], [9.209, 4.593, 17.65], [5.159, 9.424, 15.145], [7.782, 7.294, 18.519], [2.113, 5.767, 17.821], [3.614, 1.435, 16.192], [5.728, 8.934, 12.762]]}, "structure_after_r2SCAN": {"cell_angstrom": [10.5, 10.5, 29.0], "elements": "Si Si Si O O Si O Si O O O O O Si O Si O Si O O O Si O O Si O O O O O Si Si Si O Si Si O Si O O O O Si O Si O O O O O Si Si O O O Si Si O O O Si O O Si O O O O O O O O Hf O O O Hf O O O O O O O O O O O Hf Hf O O O O Hf O Hf Hf Hf Hf Hf O O O O Hf O Hf O Hf Hf O O O O Hf O O Hf O Hf Hf Hf O O Hf Hf O Hf Hf O O O O Hf O O O O O O O O O Pm Lu O Pm Lu O O Pm O Pm O O O O Pm O O O O Pm", "tags": "10000010011110101010001000001111110011000001101000111111111011110110100012221221221222211111122111212121121212221121112221122111221221211122122111111111111111111111", "positions_angstrom": [[7.51, 6.23, 11.509], [4.351, 6.326, 8.758], [2.448, 8.462, 7.909], [2.838, 4.144, 6.069], [7.627, 9.33, 5.211], [5.653, 1.527, 7.658], [5.18, 0.773, 9.005], [7.677, 0.293, 5.906], [6.146, 0.677, 6.339], [4.856, 3.113, 10.957], [0.51, 1.408, 11.336], [3.729, 6.335, 10.213], [8.161, 7.584, 12.196], [7.079, 5.138, 6.011], [10.202, 3.571, 10.137], [1.261, 4.443, 6.319], [2.29, 3.971, 10.287], [0.442, 7.311, 6.26], [3.62, 4.942, 12.394], [1.574, 8.473, 6.526], [0.241, 3.421, 5.518], [9.214, 2.897, 5.834], [0.379, 10.7, 14.379], [8.537, 1.519, 5.175], [8.112, 7.9, 5.841], [5.745, 7.101, 8.6], [7.882, 7.853, 7.462], [10.353, 6.924, 7.71], [8.465, 0.949, 15.185], [6.98, 2.988, 14.769], [0.156, 7.389, 9.256], [8.806, 8.873, 11.344], [8.456, 2.618, 15.342], [0.545, 6.006, 10.033], [7.291, 6.694, 8.451], [4.309, 4.074, 6.747], [4.677, 9.432, 10.752], [9.696, 2.197, 10.854], [3.362, 9.729, 8.257], [4.557, 2.524, 7.06], [8.149, 4.062, 5.45], [8.451, 0.153, 7.323], [8.473, 1.536, 8.192], [9.5, 8.257, 9.99], [3.989, 10.326, 9.649], [7.405, 5.312, 7.603], [1.436, 8.37, 9.181], [3.285, 7.091, 7.823], [7.002, 2.208, 8.262], [9.685, 7.836, 5.407], [4.27, 6.316, 11.696], [9.812, 10.566, 15.566], [7.834, 6.296, 9.915], [5.891, 6.425, 11.702], [8.552, 2.346, 11.924], [0.744, 9.539, 13.27], [2.039, 1.063, 11.65], [9.002, 1.268, 9.666], [10.024, 9.437, 12.227], [4.376, 4.826, 8.182], [3.413, 3.549, 11.415], [8.078, 5.036, 12.348], [2.676, 2.412, 12.378], [0.914, 4.472, 9.566], [0.984, 4.418, 7.938], [2.861, 0.816, 10.286], [3.757, 7.499, 12.616], [9.368, 2.627, 7.432], [1.225, 5.729, 15.149], [7.318, 6.586, 5.277], [1.026, 5.926, 5.681], [5.529, 4.662, 5.822], [1.996, 9.869, 19.264], [3.952, 6.893, 21.645], [6.44, 1.647, 23.404], [3.952, 10.392, 21.647], [9.383, 1.743, 18.268], [6.482, 6.893, 21.447], [1.235, 6.889, 21.468], [5.208, 5.18, 19.784], [6.439, 5.144, 23.402], [3.64, 1.639, 23.465], [5.677, 0.676, 13.053], [8.879, 8.641, 23.468], [1.194, 5.14, 23.424], [6.44, 8.649, 23.397], [9.209, 3.386, 21.653], [7.773, 1.937, 19.49], [6.634, 10.64, 19.226], [4.073, 1.482, 17.836], [3.746, 9.944, 17.817], [2.633, 5.066, 19.622], [1.163, 9.181, 17.555], [6.481, 10.4, 21.443], [2.491, 6.89, 23.048], [5.24, 6.922, 14.93], [3.904, 5.134, 18.017], [1.49, 6.739, 19.349], [10.327, 1.638, 21.948], [9.566, 8.704, 18.075], [7.732, 10.391, 23.032], [2.817, 8.246, 19.804], [1.236, 10.391, 21.467], [6.01, 11.298, 17.445], [7.66, 5.009, 19.186], [2.491, 3.388, 23.048], [10.623, 6.897, 17.65], [10.324, 5.138, 21.95], [0.125, 8.647, 19.797], [7.732, 6.891, 23.035], [2.491, 10.39, 23.048], [9.209, 10.389, 21.651], [8.362, 5.695, 15.662], [5.21, 1.676, 19.745], [6.484, 3.389, 21.445], [1.505, 3.281, 19.388], [9.821, 3.318, 14.816], [0.342, 3.342, 17.732], [7.732, 3.387, 23.034], [3.639, 8.64, 23.464], [5.07, 5.142, 21.928], [6.484, 3.461, 19.343], [6.525, 6.821, 19.311], [1.236, 3.384, 21.466], [3.955, 3.391, 21.649], [1.175, 7.722, 16.066], [4.642, 8.42, 16.527], [10.403, 11.336, 16.83], [5.07, 8.644, 21.926], [5.072, 1.642, 21.928], [2.996, 8.197, 15.52], [1.195, 8.642, 23.425], [8.878, 5.137, 23.466], [3.77, 4.728, 15.702], [10.325, 8.64, 21.95], [8.49, 10.316, 18.46], [2.904, 3.335, 17.823], [0.894, 8.113, 14.01], [1.196, 1.642, 23.425], [8.882, 1.637, 23.466], [2.526, 1.368, 19.237], [9.209, 6.89, 21.656], [3.638, 5.142, 23.463], [5.426, 6.67, 17.58], [6.571, 1.561, 11.24], [5.733, 1.113, 15.098], [5.903, 8.743, 19.579], [6.178, 5.047, 15.702], [3.269, 6.328, 14.387], [9.608, 8.989, 15.967], [5.475, 3.71, 17.623], [1.935, 3.29, 15.768], [10.618, 5.141, 19.794], [9.652, 5.45, 13.953], [2.056, 10.212, 12.559], [8.333, 2.965, 16.963], [10.539, 1.792, 19.843], [7.529, 9.823, 11.247], [9.312, 5.12, 17.712], [5.561, 9.495, 15.244], [8.119, 7.433, 18.353], [2.618, 6.636, 17.527], [3.77, 1.734, 15.853], [5.661, 8.956, 12.787]]}, "notes_on_the_results": {"known_limit": "Where our DFT code holds a lanthanide's 4f shell in the core, it uses pslibrary's PAW files with an added f projector. That projector was set by agreement with VASP, so a repeat in VASP isn't wholly independent. "}, "run_times": ["melt and quench of 2 cells with the learned potential PET-MAD, 64 runs (164 atoms): 3,929 to 6,379 s each on 4 vCPUs (AMD EPYC).", "r²SCAN relaxation in our DFT code, 128 runs (164 atoms): 197 to 1,053 s each on 16 vCPUs (AMD EPYC, Intel Xeon).", "HSE06 single point in our DFT code, 4 runs (164 atoms): 778 to 956 s each on 16 vCPUs (AMD EPYC, Intel Xeon)."]}